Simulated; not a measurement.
{"formula": "MgV2Br6", "space_group": "C2/m", "property": "one free layer's structure and bands, and the energy to peel it off the crystal", "method": {"name": "r²SCAN+U+rVV10 (U = 1 eV on V), with HSE06 for the gap that is marked so", "program": "dft", "known_error": "Layers with moments or a Hubbard U are all but untested against measurement, and in our tests of r²SCAN+rVV10 on others its exfoliation energies lay within the wide scatter of measurements for three crystals and 35% under the one measurement for a fourth, the gaps of 11 monolayers were on average a fifth narrower than tunnelling spectra give on a substrate (which itself narrows them), and the ionisation energies of three dichalcogenides were within 0.15 eV of the usual values on a substrate, so that with the narrow gaps their affinities came out 0.4 to 0.6 eV too large, while wide-gap BN's ionisation energy was 1.5 eV too small. Those tests were all without HSE06."}, "notes": ["The gap is called direct or indirect in the zone of the layer's magnetic cell.", "Here k is in the reciprocal vectors of the layer's cell.", "The layer's gap and levels depend on the Hubbard U, and on the program: in our tests on three such layers, two programs' gaps differed by 0.03 to 0.5 eV.", "The layer's values leave out spin–orbit coupling.", "The free layer keeps the order of spins that it has within the crystal, and no other was tried.", "The crystal's spins or orbitals distort it. The bulk structure given here averages that out, but the layer keeps it, and its strain and contacts are counted from the distorted crystal.", "The shortest contact between the crystal's layers is Br–Br.", "The layer was relaxed with about 14 Å of vacuum between its images, keeping its symmetry, and wasn't tested for distortions or unstable vibrations. Its cell is converged to about 0.3% by its stress, with any steps made between relaxations in fixed cells.", "The space group and the ground state are the bulk crystal's, as are the sizes of the errors in the later notes, though their warnings about the method hold for the layer too.", "The remaining notes are on the crystal's structure and ground state.", "In our tests on five chlorides and bromides, the gap in r²SCAN with a U was up to 1.5 eV too narrow.", "r²SCAN+U+rVV10 can choose the wrong magnetic order, or give one to a crystal that really has none."], "caution": "Some of these results are doubtful; see the notes after them.", "values": {"exfoliation_energy_meV_per_Å2": 12.9, "exfoliation_energy_meV_per_atom": 53, "layer_band_gap_eV": 3.23, "layer_gap_is_direct": null, "layer_least_direct_gap_eV": 3.24, "layer_least_direct_gap_at": "k = (0.5, 0)", "layer_band_gap_hse06_eV": 4.24, "layer_ionisation_energy_eV": 6.03, "layer_electron_affinity_eV": 2.81, "layer_magnetic_order": "antiferromagnetic", "layer_thickness_between_outermost_nuclei_Å": 3.01, "layer_strain_when_freed_percent": 0.0, "layer_spacing_in_the_crystal_Å": 6.23, "shortest_contact_between_layers_Å": 3.88}, "structure": {"free_layer": {"layer_group_in_its_standard_setting": "p-1", "cell": {"a": 7.567, "b": 10.076, "gamma": 101.12}, "columns": ["element", "x", "y", "height_Å", "moment_within_its_sphere_μB"], "atoms": [["Mg", 0.0, 0.0, 0.0, 0.0], ["Mg", 0.5, 0.0, 0.0, 0.0], ["V", 0.164, 0.6657, 0.0, 2.58], ["V", 0.336, 0.3342, 0.0, 2.58], ["V", 0.664, 0.6657, 0.0, -2.58], ["V", 0.836, 0.3342, 0.0, -2.58], ["Br", 0.2791, 0.1131, -1.503, -0.01], ["Br", 0.4427, 0.7768, -1.503, 0.0], ["Br", 0.7791, 0.1131, -1.503, 0.01], ["Br", 0.9427, 0.7768, -1.503, 0.0], ["Br", 0.114, 0.4452, -1.5, 0.0], ["Br", 0.614, 0.4452, -1.5, 0.0], ["Br", 0.386, 0.5548, 1.5, 0.0], ["Br", 0.886, 0.5548, 1.5, 0.0], ["Br", 0.0573, 0.2232, 1.503, 0.0], ["Br", 0.2209, 0.8869, 1.503, -0.01], ["Br", 0.5573, 0.2232, 1.503, 0.0], ["Br", 0.7209, 0.8869, 1.503, 0.01]], "relaxed_in": "r²SCAN+U+rVV10 (U = 1 eV on V)"}, "bulk_crystal": {"cell": {"a": 14.112, "b": 3.784, "c": 9.054, "beta": 105.44}, "sites": [["Mg", "2a", 0, 0, 0], ["V", "4i", 0.333, 0, 0.6659], ["Br", "4i", 0.0315, 0, 0.3038], ["Br", "4i", 0.3025, 0, 0.3646], ["Br", "4i", 0.3635, 0, 0.9678]], "relaxed_in": "r²SCAN+U+rVV10 (U = 1 eV on V)", "starting_structure": "a calculated one from the Alexandria database"}}, "ground_state": {"method": "r²SCAN+U+rVV10", "program": "dft", "energy_above_hull_meV_per_atom": 0, "magnetic_order": "antiferromagnetic"}, "notes_on_the_results": {"notes": ["The layer's gap comes out indirect, with its valence top at k = (0.5, 0) and its conduction bottom at k = (0, 0.5), but by under 0.1 eV, too little for the method to settle.", "In HSE06, by the DFT code, at the same positions and without spin–orbit coupling, the layer's gap is 4.24 eV. The crystal's gap in HSE06 is 4.11 eV.", "The cell given is the layer's magnetic one, with 2 times the area of its chemical cell.", "The remaining notes are on the crystal's structure and ground state.", "In its magnetic order, a distortion strains the crystal by up to 0.3% and shifts atoms by up to 0.02 Å, which is averaged out in the structure that is given."]}, "run_times": {"this_property": ["r²SCAN+U+rVV10 single point, 9 runs (18 atoms, spin-polarised): from 9 s (45 k-points) to 14 s (9 k-points, cell with vacuum) on 16 vCPUs, summing to 1.8 min.", "r²SCAN+U+rVV10 relaxation in a fixed cell, 4 runs (18 atoms, 9 k-points, spin-polarised, cell with vacuum): from 17 s (3 steps) to 30 s (4 steps) on 16 vCPUs, summing to 97 s.", "r²SCAN+U+rVV10 single point with band energies, 2 runs (18 atoms, 9 k-points, spin-polarised, cell with vacuum): 47 s (bands at 44 k-points) and 67 s (bands at 42 k-points) on 16 vCPUs (AMD EPYC).", "HSE06 single point with band energies (18 atoms, 4 k-points, bands at 3 k-points, spin-polarised, cell with vacuum): 38 s on 32 vCPUs (Intel Xeon).", "HSE06 single point with band energies (18 atoms, 12 k-points, bands at 2 k-points, spin-polarised): 28 s on 16 vCPUs (AMD EPYC).", "Together these used 1.9 vCPU-hours."]}}